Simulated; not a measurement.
{"formula": "BiInV2O8", "space_group": "P-3m1", "property": "orbital make-up of the electronic states", "method": {"name": "r²SCAN, with Löwdin's projections of the states", "program": "our DFT code", "known_error": "In our tests on 61 crystals, our DFT code and VASP agreed within 0.05 eV on a centre and 1 point on a share nine times in ten, but another choice of orbitals often changes a share by 10 to 60% of itself, and typically moves a centre by 0.1 eV, or by 0.3 for an early metal's d and 0.7 for a metal's p."}, "notes": ["Our DFT code projects the states on free atoms' orbitals, made orthogonal by Löwdin's method, and our own script averages over energy, so counts and shares are approximate.", "A shell's centre is the mean energy of the middle 80% of its filled states, over all its element's atoms, and its marks are the means around their 10% and 90% points. Its count includes its share of the bonds, so a formally empty shell has one too.", "What a shell has below the lowest energy that is counted, as in the 2s bands of N, O and F, is left out, so its count can be short.", "Energies are from the valence-band top, and states are counted down to −12 eV, or −17 for Bi 6s and In 5s. A shell may have gaps between its marks, so its centre is a mean and needn't be a level. Weight in a distant band can pull a mark far out, and the centre too.", "The shares of the highest filled and the lowest empty state are means over any states that are degenerate with them. Those within 0.3 eV can differ, since a flatter band nearby can outweigh that state.", "The rest of the states lies in shells that aren't named, such as most elements' outer s, or in no orbital, as between the atoms. Most metals' empty p shells aren't projected on, so their neighbours' counts and shares take in part of that weight.", "These states are calculated without spin–orbit coupling, which would split Bi 6p and In 5p.", "The remaining notes are on the crystal's structure and ground state.", "With spin–orbit coupling a gap in r²SCAN is usually too narrow, so it needn't be nearer the real one than the gap without."], "structure": {"cell": {"a": 5.658, "c": 6.529}, "sites": [["Bi", "1a", 0, 0, 0], ["In", "1b", 0, 0, 0.5], ["V", "2d", "1/3", "2/3", 0.2037], ["O", "2d", "1/3", "2/3", 0.9563], ["O", "6i", 0.1618, 0.8382, 0.278]], "relaxed_in": "r²SCAN", "starting_structure": "a calculated one from the Alexandria database"}, "values": {"filled_shells": {"Bi 6s": {"electrons_per_atom": 1.8, "centre_eV": -8.19, "lower_mark_eV": -9.3, "upper_mark_eV": -0.9}, "Bi 6p": {"electrons_per_atom": 1.1, "centre_eV": -3.7, "lower_mark_eV": -4.7, "upper_mark_eV": -1.7}, "In 5s": {"electrons_per_atom": 0.5, "centre_eV": -5.5, "lower_mark_eV": -5.8, "upper_mark_eV": -3.0}, "In 5p": {"electrons_per_atom": 0.6, "centre_eV": -3.7, "lower_mark_eV": -5.2, "upper_mark_eV": -1.6}, "V 3d": {"electrons_per_atom": 2.9, "centre_eV": -3.12, "lower_mark_eV": -4.5, "upper_mark_eV": -1.8}, "O 2p": {"electrons_per_atom": 4.8, "centre_eV": -2.25, "lower_mark_eV": -4.4, "upper_mark_eV": -0.7}}, "shares_within_0.3_eV_of_the_valence_band_top_percent": {"O 2p": 85, "Bi 6s": 11, "V 3d": 1, "the rest": 3}, "shares_within_0.3_eV_of_the_conduction_band_bottom_percent": {"V 3d": 56, "Bi 6p": 27, "O 2p": 12, "In 5s": 1, "the rest": 3}, "shares_of_the_highest_filled_state_percent": {"O 2p": 87, "Bi 6s": 10, "V 3d": 1, "the rest": 1}, "shares_of_the_lowest_empty_state_percent": {"V 3d": 58, "Bi 6p": 32, "O 2p": 8, "the rest": 2}}, "ground_state": {"method": "r²SCAN", "program": "our DFT code", "energy_above_hull_meV_per_atom": 87, "magnetic_order": "none"}, "notes_on_the_results": {"notes": ["The remaining notes are on the crystal's structure and ground state.", "Without spin–orbit coupling, a wide gap in r²SCAN of an oxide of Bi is typically within about 10% of the measured edge of absorption."]}, "run_times": {"this_property": ["Our DFT code, r²SCAN single point with density of states (12 atoms, 100 k-points, 1,296-point k-mesh for the density of states): 17 s on 16 vCPUs (AMD EPYC)."]}}